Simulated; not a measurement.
{"formula": "Zn2SiO4", "space_group": "R-3", "property": "relaxed structure and ground state", "method": {"name": "HSEsol", "program": "dft", "in_general": "The crystal is relaxed with density functional theory in a plane-wave PAW code, using HSEsol, a hybrid of PBEsol with a quarter of exact exchange at short range, with spin. DFT starts from a learned potential's guess (PET-MAD or PET-OMat) where that lies near the starting structure, and from the starting structure too where the guess goes far. A few collinear magnetic orders are tried wherever a moment survives, and the relaxation keeps the starting symmetry unless such an order lowers it. All this is at 0 K, for perfectly ordered crystals, without zero-point energy, spin–orbit coupling, a Hubbard U or long-range dispersion forces. Here r²SCAN relaxes each crystal first and searches its magnetic orders. HSEsol then relaxes it again on a coarser k-mesh, and its energy is corrected to the usual mesh by the change that r²SCAN shows between the two. In HSE06, where we tested it, that leaves an error of about 2 meV per atom in an insulator, and up to 20 in a metal. Where both functionals give a crystal no moments and a gap of over 0.15 eV, and r²SCAN shows that the coarser mesh displaces its structure, that is corrected in the same way.", "caveats": ["HSEsol keeps HSE06's screening length, which HSE06's authors chose partly by its agreement with 13 solids' measured band gaps, and this crystal may have been among them."]}, "structure": {"cell": {"a": 13.867, "c": 9.235}, "sites": [["Zn", "18f", 0.0169, 0.2093, 0.0844], ["Zn", "18f", 0.0222, 0.2144, 0.4183], ["Si", "18f", 0.0155, 0.2114, 0.7503], ["O", "18f", 0.0035, 0.3221, 0.7488], ["O", "18f", 0.077, 0.2057, 0.8968], ["O", "18f", 0.0821, 0.2079, 0.6065], ["O", "18f", 0.1049, 0.2155, 0.25]], "relaxed_in": "HSEsol", "starting_structure": "a measured one from the Crystallography Open Database", "before_relaxation": {"space_group": "R-3", "cell": {"a": 13.948, "c": 9.315}, "sites": [["Zn", "18f", 0.0174, 0.2091, 0.0846], ["Zn", "18f", 0.0231, 0.215, 0.4186], ["Si", "18f", 0.0161, 0.2116, 0.7506], ["O", "18f", 0.0042, 0.322, 0.751], ["O", "18f", 0.0773, 0.2056, 0.8964], ["O", "18f", 0.0836, 0.2092, 0.6074], ["O", "18f", 0.106, 0.2164, 0.2505]]}}, "values": {"volume_Å3_per_atom": 12.21, "density_g_per_cm3": 4.33, "formation_energy_eV_per_atom": -2.24, "band_gap_eV": 4.81, "least_direct_gap_eV": 4.81, "magnetic_order": "none"}, "measured": ["Measured at an unlisted temperature: a = 13.948 Å and c = 9.315 Å (Klaska et al., Acta Crystallographica B, 1978; COD 9007627). The relaxed volume is 2.0% smaller. In the measured cell, the relaxed fractional coordinates put every atom within 0.03 Å of its measured place."], "notes_on_the_results": {"notes": ["Relaxed Zn₂SiO₄: space group R-3, 42 atoms in the primitive cell, 12.21 Å³ per atom, 4.33 g/cm³", "Neighbours: Zn1 and Zn2 have 4 O at 1.93 to 1.97 Å [ZnO₄ tetrahedron, angles 104 to 117°]. Si has 4 O (2 at 1.62 and 2 at 1.63 Å) [SiO₄ tetrahedron]. O1, O2, O3 and O4 have 1 Si at 1.62 to 1.63 Å and 2 Zn at 1.93 to 1.97 Å. The shortest Zn–Si distance is 3.07 Å and Zn–Zn 3.08 Å.", "Formation energy: −2.240 eV per atom, from hcp Zn (space group P6_3/mmc), Si (space group Fd-3m) and O₂ molecules.", "Magnetism: no moments.", "r²SCAN had relaxed the crystal to 12.41 Å³ per atom.", "Band gap (HSEsol): 4.81 eV, direct, at Γ. On this structure r²SCAN's gap is 3.57 eV, and direct."]}, "run_times": {"this_calculation": ["The learned potential PET-MAD, first guess at the structure, which DFT may not use (42 atoms): 16 s on 4 vCPUs (AMD EPYC).", "r²SCAN single point, 2 runs (42 atoms): 9 s (2×2×2 k-mesh) and 31 s (3×3×3 k-mesh, spin-polarised) on 4 vCPUs.", "r²SCAN single point, 2 runs (42 atoms, 100 k-points): 9 to 16 s each on 16 vCPUs (AMD EPYC).", "r²SCAN relaxation (42 atoms, 3×3×3 k-mesh, 4 steps): 18 s on 4 vCPUs (AMD EPYC 9R45).", "HSEsol relaxation (42 atoms, 2×2×2 k-mesh, 4 steps): 3.0 min on 16 vCPUs (AMD EPYC).", "r²SCAN single point with band energies, 2 runs (42 atoms, 3×3×3 k-mesh): 6 s (bands at 3 k-points) and 14 s (bands at 47 k-points) on 16 vCPUs (AMD EPYC).", "HSEsol single point (42 atoms, 3×3×3 k-mesh): 3.6 min on 16 vCPUs (Intel Xeon).", "Together these used 2.0 vCPU-hours."]}}